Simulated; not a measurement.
{"formula": "CsKBeBr4", "space_group": "P2_1/m", "property": "band gap", "method": {"name": "HSE06, without phonons or spin–orbit coupling, but for the values that name the coupling", "program": "dft"}, "notes": ["HSE06's band edges were sought on its k-mesh, at points where the ground state's bands lie at or near their edges, and where its own levels pointed to a narrower gap. So a place that symmetry doesn't fix is usually taken from those bands, and is only rough.", "Coordinates of k are in the reciprocal axes of the conventional cell."], "structure": {"cell": {"a": 6.553, "b": 7.272, "c": 9.724, "beta": 106.2}, "sites": [["Cs", "2e", 0.2444, 0.25, 0.3982], ["K", "2e", 0.6697, 0.25, 0.9707], ["Be", "2e", 0.1282, 0.25, 0.7848], ["Br", "2e", 0.1789, 0.25, 0.02], ["Br", "2e", 0.7928, 0.25, 0.6667], ["Br", "4f", 0.2817, 0.0027, 0.7323]], "relaxed_in": "r²SCAN+rVV10", "starting_structure": "a calculated one from the Alexandria database"}, "values": {"band_gap_eV": 5.91, "gap_type": "indirect", "valence_top_at": "near k = (0.46, 0, −0.24)", "conduction_bottom_at": "Γ", "least_direct_gap_eV": 5.94, "least_direct_gap_at": "Γ", "band_gap_with_spin_orbit_eV": 5.86}, "ground_state": {"method": "r²SCAN+rVV10", "program": "dft", "energy_above_hull_meV_per_atom": 0, "band_gap_eV": 5.34, "magnetic_order": "none"}, "notes_on_the_results": {"notes": ["The gap with spin–orbit coupling is HSE06's, less the 0.05 eV that the coupling takes from the gap in r²SCAN on this structure.", "In r²SCAN the coupling makes the gap direct."], "on_the_method": {"known_error": "In our tests on ten ionic halides to which it gave 4 to 6 eV, HSE06 was 1.1 to 2.6 eV narrower than the measured band gap."}}, "run_times": {"this_property": ["HSE06 single point with band energies (14 atoms, 12 k-points, bands at 7 k-points): 13 s on 16 vCPUs (AMD EPYC).", "r²SCAN single point (14 atoms, 24 k-points): 10 s on 4 vCPUs (Intel Xeon).", "r²SCAN single point (14 atoms, 90 k-points): 6 s on 16 vCPUs (AMD EPYC).", "r²SCAN single point with band energies, 3 runs (14 atoms, 24 k-points): from 6 s (bands at 30 k-points) to 9 s (bands at 79 k-points) on 16 vCPUs (AMD EPYC), summing to 22 s.", "r²SCAN single point with band energies (14 atoms, 24 k-points, bands at 20 k-points): 11 s on 4 vCPUs (Intel Xeon).", "r²SCAN+SOC single point with band energies (14 atoms, 24 k-points, with a search for the band edges over many further k-points): 12 s on 16 vCPUs (AMD EPYC).", "Together these used 16 vCPU-minutes.", "Of these, the runs added for a study of the band edges with spin–orbit coupling (methods run: r²SCAN, r²SCAN+SOC) used 12 vCPU-minutes.", "A calculation may also rest on runs that weren't added for it."]}}